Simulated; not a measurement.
{"formula": "YZrAs", "space_group": "I4/mmm", "property": "surface energy and work function", "of": {"face": "(1 0 1)", "terminations": ["Y, with Zr at 0.71 Å beneath it as cut", "As, with Zr at 0.52 Å beneath it as cut"]}, "method": {"name": "r²SCAN on a slab", "program": "dft", "known_error": "In our r²SCAN tests on four faces of Fe and Ni, work functions were 0.25 to 1.0 eV too low, and Fe's mean surface energy matched measurement; other magnets' are untested."}, "notes": ["The slab was started in the crystal's magnetic order, and no other was tried at the face.", "The surface stress is rough: in our test on one face of a metal, it went from 0.8 to 1.9 N/m with the mesh and the thickness.", "The slab's two sides differ, so its energy and stress are their means, and any pair of numbers is in the order of the terminations.", "The slab is bare and stoichiometric. A learned potential (PET-OMat) chose its cut and starting positions, from which r²SCAN relaxed it, with its middle held. A reconstruction may have been missed, and no other thickness was tried."], "caution": "The crystal's structure or ground state is in some doubt; see the notes after the results.", "values": {"mean_surface_energy_J_per_m2": 1.42, "work_function_eV": [3.38, 3.85], "mean_tensile_surface_stress_averaged_over_directions_N_per_m": 1.9, "outer_atoms_move_out_from_slab_middle_A": [{"Y": -0.1}, {"As": -0.11}]}, "structure": {"cell": {"a": 4.081, "c": 15.982}, "sites": [["Y", "4e", 0, 0, 0.1782], ["Zr", "4c", 0, 0.5, 0], ["As", "4e", 0, 0, 0.3689]], "relaxed_in": "r²SCAN", "starting_structure": "a calculated one, made by putting other elements into a structure from the Materials Project or the Crystallography Open Database and relaxing it with the learned potential PET-OMat", "slab": {"atoms": 18, "thickness_A": 11.9, "surface_cell": {"a": 4.08, "b": 8.5, "gamma": 103.9}}}, "ground_state": {"method": "r²SCAN", "program": "dft", "energy_above_hull_meV_per_atom": 76, "magnetic_order": "ferromagnetic", "kind_of_order_is_decided_in_this_method": false}, "notes_on_the_results": {"notes": ["The cut breaks 14.9 Y–As (2.98 to 3.05 Å), 5.9 Y–Y (3.69 Å), 5.9 Y–Zr (3.50 Å), 5.9 Zr–As (2.92 Å) and 5.9 Zr–Zr (2.89 Å) bonds per nm², for the two new faces together.", "Another cut of this face gives 1.5 J/m², as the mean of its two sides.", "The remaining notes are on the crystal's structure and ground state.", "The magnetic order is undecided, since the lowest states are too close to rank with confidence. DFT often gives a metal weak moments that the real one lacks, so this one's may not be real."]}, "run_times": {"this_property": ["The learned potential PET-OMat, first guess at the structure, which DFT may not use (6 atoms): 7 s on 4 vCPUs (AMD EPYC).", "The learned potential PET-OMat, screening and relaxations of candidate slabs, 3 runs (at most 96 atoms): from 25 s (1 face) to 1.7 min (12 faces) on 16 vCPUs (Intel Xeon), summing to 3.1 min.", "r²SCAN relaxation in a fixed cell, 6 runs (spin-polarised, cell with vacuum): from 23 s (12 atoms, 81 k-points, 5 steps) to 19 min (24 atoms, 36 k-points, 8 steps) on 16 vCPUs, summing to 36 min.", "r²SCAN single point, 11 runs (spin-polarised): from 24 s (12 atoms, 196 k-points, cell with vacuum) to 17 min (36 atoms, 56 k-points, cell with vacuum) on 16 vCPUs, summing to 38 min.", "r²SCAN single point (6 atoms, 1,764 k-points): 71 s on 4 vCPUs (Intel Xeon).", "Together these used 21 vCPU-hours.", "These runs were for 5 cuts of its faces together."]}}